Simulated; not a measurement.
{"material": "HfPd₃ on SiGe(001)", "family": "metallic compounds on silicon and germanium", "design": {"semiconductor": "SiGe", "face": "(001)", "contact": "HfPd3"}, "name": "HfPd₃ on SiGe(001)", "semiconductor": "SiGe", "semiconductor_face": "(001)", "contact": "HfPd3", "contact_structure": "relaxed from COD 1523506", "contact_space_group": "P6_3/mmc", "spin": "none, so any magnetic order is left out", "terminating_element": null, "segregated_element": null, "method": "Periodic cells of alternating semiconductor and contact, each with two interfaces and its own orientation of the contact, which takes the strain. The learned potential PET-MAD chose each cell's endings and arrangement. Our DFT code then relaxed all but the semiconductor's middle in r²SCAN (PAW, 480 eV). A barrier joins r²SCAN's Fermi level to the bulk's HSE06 band edges through the electrostatic potential in that middle, with spin–orbit coupling in the valence edge. It and the interface energy are means of the cell's two interfaces. The interface energy is against the bulk semiconductor and the strained contact, whose strain energy is the learned potential's, at the chemical potentials given, which are in the middle of any range that is left free, and against the pure element for any added atoms. That with no reservoir has each cell at the potentials that favour it least, of those that the two crystals allow. A relaxation has settled once its forces are under 0.12 eV/Å and the next step promises under 0.03 eV, or once they are under 0.35 eV/Å and two steps have gained under 0.03 eV.", "check_against_measurements": {"summary": "This method failed its comparison with measurements on such contacts. Against published barriers of 12 compound contacts on Si and Ge, half of them sputtered nitrides and most with one reading, it was 0.30 eV off (root mean square). The difference between two contacts was 0.36 eV off, which is worse than the 0.26 eV of predicting none, and had the right sign in only 7 of 18 pairs that differ by 0.2 eV or more. Three of the nitrides, including the worst miss, had an amorphous layer at the interface, which the calculation lacks, but it fails without them too. SiGe and interface energies are unchecked. So these values are this method's, and aren't known to be a real contact's.", "properties": {}}, "notes": ["every interface is clean and at 0 K; the search lets the outer 3 to 4 Å of each crystal mix, which for a reactive metal can take up most or all of the contact, as that may be only 11 Å thick", "the search is short and can miss the lowest arrangement, and the barriers have no image lowering or band bending", "the k-mesh is shifted to leave out the zone's centre, so states at a band's very edge aren't sampled; a negative barrier means that the Fermi level lies in the band, and its size is rough", "VASP supplied the band edges' small steps from the k-mesh to the true extrema, and the spin–orbit shift", "SiGe is an ordered crystal, which stands for the alloy with equal parts"], "caution": "Some of these results are doubtful; see the notes after them.", "electron_barrier_eV": 0.73, "hole_barrier_eV": 0.3, "hse06_band_gap_eV": 1.03, "interface_energy_J_per_m2": 0.95, "interface_energy_with_no_reservoir_J_per_m2": 1.32, "values_are": "means over the cells", "cells_without_a_result": 0, "barrier_standard_error_eV": 0.14, "barrier_standard_error_is": "from the 0.14 eV by which such a contact's cells usually scatter", "chemical_potentials_against_the_elements_eV": {"Si": 0.01, "Ge": 0.01, "Hf": -1.79, "Pd": -0.59}, "cells": [{"contact_face": "(0001)", "contact_strains_percent": [-1.4, -5.1], "area_angstrom2": 76.9, "formula": "Ge40Hf26Pd84Si40", "electron_barrier_eV": 0.73, "hole_barrier_eV": 0.3, "interface_energy_J_per_m2": 0.95, "rough_electron_barriers_at_the_semiconductors_upper_and_lower_faces_from_the_field_in_its_middle_eV": [0.79, 0.67], "depth_of_the_deepest_atom_whose_bonding_differs_from_the_bulks_angstrom": 4.1, "k_mesh": [6, 2, 1], "largest_force_eV_per_angstrom": 0.073, "relaxation_settled": true, "thickest_mixed_layer_angstrom": 2.3, "contact_atoms": 110, "contact_atoms_over_3.6_angstrom_from_the_semiconductors": 79, "structure_from_the_learned_potential": {"lattice_angstrom": [[3.921, 3.921, 0.0], [-11.762, 7.841, 0.0], [6.422, -2.463, 43.931]], "species": ["Pd", "Pd", "Pd", "Pd", "Pd", "Pd", "Pd", "Pd", "Pd", "Hf", "Hf", "Hf", "Hf", "Hf", "Hf", "Pd", "Pd", "Pd", "Pd", "Pd", "Pd", "Pd", "Pd", "Pd", "Ge", "Ge", "Ge", "Ge", "Ge", "Pd", "Pd", "Si", "Si", "Si", "Si", "Si", "Ge", "Ge", "Ge", "Ge", "Ge", "Si", "Si", "Si", "Si", "Si", "Ge", "Ge", "Ge", "Ge", "Ge", "Si", "Si", "Si", "Si", "Si", "Ge", "Ge", "Ge", "Ge", "Ge", "Si", "Si", "Si", "Si", "Si", "Ge", "Ge", "Ge", "Ge", "Ge", "Si", "Si", "Si", "Si", "Si", "Ge", "Ge", "Ge", "Ge", "Ge", "Si", "Si", "Si", "Si", "Si", "Ge", "Ge", "Ge", "Ge", "Ge", "Si", "Si", "Si", "Si", "Si", "Ge", "Ge", "Ge", "Ge", "Ge", "Si", "Si", "Si", "Si", "Pd", "Pd", "Pd", "Pd", "Pd", "Pd", "Pd", "Pd", "Pd", "Pd", "Hf", "Hf", "Si", "Hf", "Pd", "Hf", "Pd", "Pd", "Pd", "Hf", "Pd", "Pd", "Pd", "Pd", "Pd", "Pd", "Pd", "Pd", "Pd", "Pd", "Pd", "Pd", "Pd", "Pd", "Hf", "Hf", "Hf", "Hf", "Hf", "Hf", "Pd", "Pd", "Pd", "Pd", "Pd", "Pd", "Pd", "Pd", "Pd", "Pd", "Pd", "Pd", "Pd", "Pd", "Pd", "Pd", "Pd", "Pd", "Hf", "Hf", "Hf", "Hf", "Hf", "Hf", "Pd", "Pd", "Pd", "Pd", "Pd", "Pd", "Pd", "Pd", "Pd", "Pd", "Pd", "Pd", "Pd", "Pd", "Pd", "Pd", "Pd", "Pd", "Hf", "Hf", "Hf"], "cartesian_positions_angstrom": [[-8.612, 10.54, -15.105], [-10.613, 8.539, -15.096], [-1.436, 1.357, -15.074], [-7.302, 5.316, -15.034], [-7.958, 7.878, -15.051], [-2.712, 6.592, -14.986], [-5.372, 7.239, -15.007], [-0.144, 5.942, -14.986], [-2.082, 4.013, -14.968], [0.529, 3.323, -14.944], [-6.006, 9.852, -14.897], [-4.697, 4.644, -14.79], [-9.072, 9.016, -12.916], [-3.814, 7.73, -12.829], [-2.525, 2.45, -12.817], [0.074, 1.774, -12.687], [-7.098, 10.983, -12.636], [2.047, 3.752, -12.656], [-8.37, 6.427, -12.57], [-6.45, 8.358, -12.586], [-0.578, 4.389, -12.542], [-3.173, 5.07, -12.506], [-1.205, 7.01, -12.475], [-5.774, 5.74, -12.472], [-7.491, 9.643, -10.546], [-0.15, 2.925, -10.494], [-3.993, 6.289, -10.395], [-0.203, 5.725, -10.397], [-7.807, 5.323, -10.362], [-9.393, 7.96, -10.348], [3.351, 4.175, -10.144], [1.91, 2.253, -9.388], [-2.056, 2.01, -9.154], [-5.891, 5.852, -9.013], [-2.076, 5.908, -8.977], [-5.774, 9.705, -8.924], [-9.774, 7.91, -7.716], [2.004, 3.974, -7.674], [-2.021, 3.913, -7.646], [-1.932, 7.847, -7.589], [-5.914, 7.762, -7.554], [0.029, 0.012, -6.287], [-3.917, 7.836, -6.231], [-7.883, 7.852, -6.234], [-0.008, 3.919, -6.289], [-3.917, 3.914, -6.206], [0.0, 1.96, -4.852], [-7.841, 5.881, -4.852], [-7.841, 9.802, -4.852], [0.0, 5.881, -4.852], [-3.921, 5.881, -4.852], [-5.881, 9.802, -3.465], [-1.96, 5.881, -3.465], [-5.881, 5.881, -3.465], [1.96, 1.96, -3.465], [-1.96, 1.96, -3.465], [-9.802, 7.841, -2.079], [-5.881, 3.921, -2.079], [-5.881, 7.841, -2.079], [1.96, 3.921, -2.079], [-1.96, 3.921, -2.079], [-3.921, 7.841, -0.693], [0.0, 3.921, -0.693], [-3.921, 3.921, -0.693], [-7.841, 7.841, -0.693], [0.0, 0.0, -0.693], [-7.841, 5.881, 0.693], [0.0, 5.881, 0.693], [-3.921, 5.881, 0.693], [-7.841, 9.802, 0.693], [0.0, 1.96, 0.693], [-1.96, 5.881, 2.079], [1.96, 1.96, 2.079], [-1.96, 1.96, 2.079], [-5.881, 5.881, 2.079], [-5.881, 9.802, 2.079], [-5.881, 3.921, 3.465], [1.96, 3.921, 3.465], [-1.96, 3.921, 3.465], [-5.881, 7.841, 3.465], [-9.802, 7.841, 3.465], [0.0, 3.921, 4.852], [-7.841, 7.841, 4.852], [0.0, 0.0, 4.852], [-3.921, 3.921, 4.852], [-3.921, 7.841, 4.852], [0.01, 5.876, 6.276], [-7.86, 9.815, 6.25], [0.03, 1.958, 6.248], [-3.961, 5.876, 6.24], [-7.811, 5.871, 6.212], [-5.851, 9.816, 7.555], [-2.012, 5.88, 7.617], [-5.908, 5.858, 7.677], [-1.902, 1.93, 7.662], [1.959, 1.97, 7.711], [-6.004, 7.889, 8.962], [-1.971, 3.921, 9.006], [-9.658, 7.788, 9.03], [-2.065, 7.796, 9.07], [2.027, 3.927, 9.137], [-3.951, 3.62, 10.371], [-7.673, 11.13, 10.414], [-4.111, 8.143, 10.423], [-0.031, 4.282, 10.427], [-7.788, 8.484, 10.518], [-5.491, 10.088, 11.202], [-1.946, 3.928, 12.068], [-0.0, 5.919, 12.148], [-5.438, 7.402, 12.285], [-10.426, 8.417, 12.301], [-4.565, 4.722, 12.378], [0.682, 3.193, 12.416], [-7.208, 5.346, 12.431], [-8.409, 10.292, 12.502], [-2.67, 6.636, 12.52], [-1.275, 1.212, 12.541], [-7.974, 7.712, 12.83], [-0.49, 4.365, 14.605], [-2.453, 2.42, 14.644], [-7.011, 10.924, 14.734], [-3.069, 5.021, 14.701], [-1.1, 7.006, 14.685], [-6.381, 8.316, 14.734], [-5.688, 5.708, 14.739], [-3.764, 7.658, 14.743], [0.179, 1.748, 14.778], [2.131, 3.688, 14.773], [-9.004, 8.923, 14.798], [-8.346, 6.306, 14.792], [-0.029, 5.876, 17.035], [-10.494, 8.493, 17.126], [-5.258, 7.191, 17.096], [-7.213, 5.23, 17.111], [-1.982, 3.919, 17.039], [-8.524, 10.46, 17.115], [-4.6, 4.575, 17.072], [0.618, 3.275, 17.1], [-5.917, 9.798, 17.117], [-2.638, 6.536, 17.128], [-1.345, 1.312, 17.163], [-7.875, 7.845, 17.162], [-3.502, 3.476, 19.427], [1.719, 2.175, 19.472], [-4.812, 8.708, 19.467], [-6.762, 6.739, 19.471], [-1.535, 5.428, 19.434], [-0.233, 0.204, 19.488], [-4.176, 6.09, 19.451], [1.044, 4.786, 19.461], [-9.409, 7.398, 19.485], [-6.113, 4.151, 19.457], [-0.892, 2.848, 19.461], [-7.427, 9.382, 19.486], [-4.605, 4.577, 21.803], [0.621, 3.272, 21.832], [-5.915, 9.808, 21.837], [-7.219, 5.234, 21.818], [-1.991, 3.926, 21.807], [-8.526, 10.462, 21.848], [-0.032, 5.884, 21.81], [-10.488, 8.498, 21.85], [-5.26, 7.192, 21.82], [-2.644, 6.537, 21.803], [-1.34, 1.313, 21.835], [-7.876, 7.849, 21.838], [-5.708, 5.677, 24.194], [-0.478, 4.368, 24.217], [-7.019, 10.909, 24.252], [-3.095, 5.003, 24.152], [2.131, 3.699, 24.2], [-8.331, 6.317, 24.18], [-1.112, 6.985, 24.156], [0.193, 1.762, 24.199], [-6.345, 8.3, 24.181], [-2.45, 2.418, 24.176], [-8.987, 8.959, 24.207], [-3.758, 7.648, 24.158], [-0.03, 5.894, 26.56], [-10.486, 8.513, 26.599], [-5.261, 7.2, 26.527], [-7.233, 5.231, 26.522], [-2.0, 3.923, 26.545], [-8.539, 10.46, 26.615], [-4.601, 4.574, 26.513], [0.627, 3.272, 26.577], [-5.917, 9.805, 26.581], [-2.646, 6.537, 26.461], [-1.338, 1.311, 26.51], [-7.88, 7.852, 26.509]]}, "structure_relaxed_in_r2scan": {"lattice_angstrom": [[3.921, 3.921, 0.0], [-11.762, 7.841, 0.0], [6.449, -2.459, 43.924]], "species": ["Pd", "Pd", "Pd", "Pd", "Pd", "Pd", "Pd", "Pd", "Pd", "Hf", "Hf", "Hf", "Hf", "Hf", "Hf", "Pd", "Pd", "Pd", "Pd", "Pd", "Pd", "Pd", "Pd", "Pd", "Ge", "Ge", "Ge", "Ge", "Ge", "Pd", "Pd", "Si", "Si", "Si", "Si", "Si", "Ge", "Ge", "Ge", "Ge", "Ge", "Si", "Si", "Si", "Si", "Si", "Ge", "Ge", "Ge", "Ge", "Ge", "Si", "Si", "Si", "Si", "Si", "Ge", "Ge", "Ge", "Ge", "Ge", "Si", "Si", "Si", "Si", "Si", "Ge", "Ge", "Ge", "Ge", "Ge", "Si", "Si", "Si", "Si", "Si", "Ge", "Ge", "Ge", "Ge", "Ge", "Si", "Si", "Si", "Si", "Si", "Ge", "Ge", "Ge", "Ge", "Ge", "Si", "Si", "Si", "Si", "Si", "Ge", "Ge", "Ge", "Ge", "Ge", "Si", "Si", "Si", "Si", "Pd", "Pd", "Pd", "Pd", "Pd", "Pd", "Pd", "Pd", "Pd", "Pd", "Hf", "Hf", "Si", "Hf", "Pd", "Hf", "Pd", "Pd", "Pd", "Hf", "Pd", "Pd", "Pd", "Pd", "Pd", "Pd", "Pd", "Pd", "Pd", "Pd", "Pd", "Pd", "Pd", "Pd", "Hf", "Hf", "Hf", "Hf", "Hf", "Hf", "Pd", "Pd", "Pd", "Pd", "Pd", "Pd", "Pd", "Pd", "Pd", "Pd", "Pd", "Pd", "Pd", "Pd", "Pd", "Pd", "Pd", "Pd", "Hf", "Hf", "Hf", "Hf", "Hf", "Hf", "Pd", "Pd", "Pd", "Pd", "Pd", "Pd", "Pd", "Pd", "Pd", "Pd", "Pd", "Pd", "Pd", "Pd", "Pd", "Pd", "Pd", "Pd", "Hf", "Hf", "Hf"], "cartesian_positions_angstrom": [[-8.634, 10.531, -15.1], [-10.64, 8.527, -15.089], [-1.452, 1.347, -15.063], [-7.322, 5.317, -15.023], [-7.98, 7.872, -15.051], [-2.728, 6.585, -14.991], [-5.401, 7.24, -15.009], [-0.158, 5.936, -15.006], [-2.102, 4.017, -14.965], [0.498, 3.315, -14.936], [-6.021, 9.852, -14.881], [-4.718, 4.649, -14.788], [-9.111, 9.014, -12.894], [-3.836, 7.723, -12.81], [-2.54, 2.465, -12.785], [0.045, 1.765, -12.671], [-7.137, 10.98, -12.625], [2.015, 3.755, -12.646], [-8.384, 6.439, -12.506], [-6.48, 8.359, -12.6], [-0.603, 4.398, -12.544], [-3.201, 5.075, -12.496], [-1.228, 7.002, -12.516], [-5.8, 5.746, -12.507], [-7.477, 9.595, -10.544], [-0.102, 2.943, -10.497], [-3.995, 6.309, -10.37], [-0.207, 5.766, -10.395], [-7.778, 5.234, -10.328], [-9.446, 7.962, -10.311], [3.343, 4.153, -10.119], [1.934, 2.258, -9.378], [-2.041, 2.026, -9.174], [-5.891, 5.843, -8.99], [-2.078, 5.918, -8.959], [-5.744, 9.677, -8.928], [-9.77, 7.896, -7.71], [2.031, 3.967, -7.67], [-2.014, 3.915, -7.653], [-1.922, 7.845, -7.567], [-5.901, 7.754, -7.536], [0.041, 0.009, -6.269], [-3.907, 7.835, -6.218], [-7.871, 7.855, -6.228], [-0.007, 3.926, -6.295], [-3.907, 3.911, -6.197], [0.0, 1.96, -4.852], [-7.841, 5.881, -4.852], [-7.841, 9.802, -4.852], [0.0, 5.881, -4.852], [-3.921, 5.881, -4.852], [-5.881, 9.802, -3.465], [-1.96, 5.881, -3.465], [-5.881, 5.881, -3.465], [1.96, 1.96, -3.465], [-1.96, 1.96, -3.465], [-9.802, 7.841, -2.079], [-5.881, 3.921, -2.079], [-5.881, 7.841, -2.079], [1.96, 3.921, -2.079], [-1.96, 3.921, -2.079], [-3.921, 7.841, -0.693], [0.0, 3.921, -0.693], [-3.921, 3.921, -0.693], [-7.841, 7.841, -0.693], [0.0, 0.0, -0.693], [-7.841, 5.881, 0.693], [0.0, 5.881, 0.693], [-3.921, 5.881, 0.693], [-7.841, 9.802, 0.693], [0.0, 1.96, 0.693], [-1.96, 5.881, 2.079], [1.96, 1.96, 2.079], [-1.96, 1.96, 2.079], [-5.881, 5.881, 2.079], [-5.881, 9.802, 2.079], [-5.881, 3.921, 3.465], [1.96, 3.921, 3.465], [-1.96, 3.921, 3.465], [-5.881, 7.841, 3.465], [-9.802, 7.841, 3.465], [0.0, 3.921, 4.852], [-7.841, 7.841, 4.852], [0.0, 0.0, 4.852], [-3.921, 3.921, 4.852], [-3.921, 7.841, 4.852], [0.012, 5.877, 6.264], [-7.864, 9.818, 6.247], [0.027, 1.96, 6.249], [-3.962, 5.877, 6.226], [-7.819, 5.871, 6.196], [-5.848, 9.82, 7.532], [-2.01, 5.888, 7.584], [-5.915, 5.867, 7.643], [-1.915, 1.928, 7.654], [1.962, 1.967, 7.702], [-6.004, 7.892, 8.931], [-1.994, 3.94, 8.975], [-9.64, 7.776, 9.012], [-2.068, 7.804, 9.022], [2.015, 3.927, 9.138], [-3.974, 3.695, 10.356], [-7.666, 11.111, 10.406], [-4.109, 8.138, 10.386], [-0.066, 4.248, 10.436], [-7.783, 8.42, 10.544], [-5.516, 10.082, 11.194], [-1.928, 3.948, 12.231], [0.004, 5.941, 12.091], [-5.444, 7.393, 12.235], [-10.43, 8.422, 12.312], [-4.547, 4.691, 12.418], [0.68, 3.195, 12.412], [-7.241, 5.335, 12.432], [-8.383, 10.278, 12.491], [-2.685, 6.656, 12.472], [-1.294, 1.223, 12.509], [-7.975, 7.7, 12.862], [-0.475, 4.37, 14.652], [-2.457, 2.416, 14.684], [-7.001, 10.933, 14.712], [-3.072, 5.022, 14.744], [-1.097, 7.01, 14.698], [-6.37, 8.337, 14.709], [-5.688, 5.723, 14.707], [-3.766, 7.666, 14.735], [0.18, 1.75, 14.779], [2.136, 3.681, 14.773], [-9.0, 8.938, 14.81], [-8.347, 6.317, 14.817], [-0.034, 5.88, 17.063], [-10.492, 8.488, 17.13], [-5.26, 7.194, 17.09], [-7.214, 5.232, 17.115], [-1.982, 3.918, 17.075], [-8.521, 10.459, 17.121], [-4.6, 4.577, 17.079], [0.621, 3.27, 17.105], [-5.921, 9.8, 17.116], [-2.637, 6.537, 17.092], [-1.346, 1.311, 17.13], [-7.876, 7.85, 17.168], [-3.497, 3.471, 19.45], [1.724, 2.17, 19.482], [-4.806, 8.7, 19.472], [-6.75, 6.727, 19.474], [-1.525, 5.419, 19.444], [-0.222, 0.193, 19.486], [-4.172, 6.081, 19.447], [1.05, 4.776, 19.463], [-9.404, 7.385, 19.489], [-6.104, 4.147, 19.454], [-0.881, 2.842, 19.465], [-7.416, 9.376, 19.491], [-4.604, 4.577, 21.809], [0.622, 3.271, 21.836], [-5.913, 9.805, 21.842], [-7.217, 5.231, 21.821], [-1.989, 3.922, 21.82], [-8.524, 10.458, 21.851], [-0.032, 5.882, 21.818], [-10.486, 8.496, 21.849], [-5.258, 7.189, 21.823], [-2.642, 6.535, 21.806], [-1.338, 1.309, 21.834], [-7.873, 7.847, 21.847], [-5.708, 5.679, 24.198], [-0.476, 4.371, 24.222], [-7.02, 10.913, 24.244], [-3.1, 5.0, 24.16], [2.127, 3.699, 24.203], [-8.335, 6.313, 24.188], [-1.113, 6.99, 24.159], [0.194, 1.769, 24.202], [-6.344, 8.302, 24.188], [-2.456, 2.425, 24.182], [-8.992, 8.966, 24.211], [-3.765, 7.654, 24.162], [-0.03, 5.893, 26.559], [-10.482, 8.51, 26.585], [-5.26, 7.192, 26.534], [-7.23, 5.226, 26.52], [-1.997, 3.917, 26.548], [-8.535, 10.46, 26.603], [-4.6, 4.569, 26.516], [0.629, 3.271, 26.575], [-5.918, 9.801, 26.572], [-2.645, 6.53, 26.492], [-1.336, 1.311, 26.549], [-7.879, 7.848, 26.545]]}}], "notes_on_the_results": {"notes": ["in its cell the two crystals have mixed, so the interface isn't abrupt: the barrier there is that of the mixed layer found, and not of the contact's own crystal and face, and the interface energy includes the heat of that reaction, as far as this thin cell and short search let it go", "the search could add or remove atoms at the chemical potentials given, as if from a reservoir, and the interface energy includes what that gained; had the two crystals been their only source, with pure elements left over, the same cells would give 1.32 J/m², or less if those elements reacted in turn"]}, "run_times": ["structure search with the learned potential PET-MAD (190 atoms): 1,095 s on 16 vCPUs (AMD EPYC).", "r²SCAN relaxation in our DFT code (190 atoms): 398 s on 60 vCPUs (Intel Xeon).", "r²SCAN single point in our DFT code (190 atoms): 1,170 s on 60 vCPUs (Intel Xeon)."]}